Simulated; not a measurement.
{"formula": "MnRuRhSb", "space_group": "F-43m", "property": "magnetic ground state among collinear orders", "method": {"name": "r²SCAN", "program": "dft", "known_error": "On metals of V to Ni other than oxides and halides in our tests, it told rightly whether a magnet has a net moment or is an antiferromagnet in 82 of 96, made strong magnets' net moments 14% too large on average, and gave moments to 13 of 22 that have no magnetic order. Its competing phases and elements may have used any of our builds. Put on one zero, their energies agreed within 0.13 meV per atom in nine of ten, but about one magnetic run in fifty ended in another state."}, "notes": ["The moments are spins alone, and a site's is that within a sphere whose radius is about 0.4 of its atom's shortest bond.", "The values with spin–orbit coupling rest on a further run, with no atom moved and the spins started along c. All the others leave it out.", "The polarisation is averaged over about 0.1 eV.", "Moments that are too large can reverse the polarisation's sign, as they do in iron.", "In our tests r²SCAN made most magnetic metals' net moments too large, a few by over half. A weak moment can be several times too large, and even a large one may not be real."], "caution": "Some of these results are doubtful; see the notes after them.", "structure": {"cell": {"a": 6.238}, "sites": [["Mn", "4a", 0, 0, 0], ["Ru", "4c", 0.25, 0.25, 0.25], ["Rh", "4d", 0.75, 0.75, 0.75], ["Sb", "4b", 0.5, 0.5, 0.5]], "relaxed_in": "r²SCAN", "starting_structure": "a calculated one from the Alexandria database"}, "values": {"magnetic_order": "ferromagnetic", "kind_of_order_is_decided_in_this_method": true, "net_moment_μB_per_formula_unit": 5.01, "magnetisation_T": 0.96, "site_moments_μB": {"Mn": 3.92, "Ru": 0.54, "Rh": 0.53}, "spin_polarisation_at_fermi_level_percent": 94, "with_spin_orbit": {"sizes_of_spin_moments_μB": {"Mn": 3.92, "Ru": 0.53, "Rh": 0.53}, "net_spin_moment_μB_per_formula_unit": 5.01}, "without_it_on_the_same_k_points": {"sizes_of_spin_moments_μB": {"Mn": 3.92, "Ru": 0.53, "Rh": 0.53}, "net_spin_moment_μB_per_formula_unit": 5.01}, "list_of_orders": [{"order": "parallel spins", "energy_meV_per_magnetic_atom": 0}, {"order": "spins opposed in 1/4 of the Mn–Mn pairs at 4.41 Å and half at 6.24 Å", "energy_meV_per_magnetic_atom": 139}, {"order": "spins opposed in 2/3 of the Mn–Mn pairs at 4.41 Å and 1/3 at 6.24 Å", "energy_meV_per_magnetic_atom": 167}, {"order": "spins opposed in 2/3 of the Mn–Mn pairs at 4.41 Å and none at 6.24 Å", "energy_meV_per_magnetic_atom": 181}]}, "ground_state": {"method": "r²SCAN", "program": "dft", "energy_above_hull_meV_per_atom": 16}, "notes_on_the_results": {"notes": ["By their coarse meshes of k-points, the list's energies can be several meV off.", "This is the lowest state found from six collinear starts. The list's distances and energies, per Mn, are from rougher runs with fewer k-points, on the structure relaxed from parallel spins. With the two compared states relaxed and with the full k-points, the best other state (spins opposed in 2/3 of the pairs at 4.41 Å and none at 6.24 Å) lies 137 meV per Mn higher. The list leaves out further states, from +188 up.", "It isn't a half-metal: the minority spin has a gap of 0.19 eV, but the Fermi level lies 0.29 eV below it."]}}